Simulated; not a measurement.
{"material": "Ru(0001) on KCl(001) (rock salt structure)", "family": "metal films on oxides and halides", "design": {"metal": "Ru(0001)", "substrate": "KCl(001)"}, "interface": "Ru(0001) on KCl(001) (rock salt structure)", "metal_structure": "hcp", "model": "A clean film on a clean face, at 0 K. It is strained to a common cell with at least six of its atoms to a layer, and never to a smaller one or a multiple of that, even where the two lattices match, so it usually meets the face at many different sites. The work of adhesion is the work to part them, or twice the metal's surface energy if that is less. The contact angle follows from it by the Young–Dupré equation.", "method": "r²SCAN+rVV10 with PAW at 450 eV, in the DFT code. The learned potential PET-MAD searched for the face's reconstruction and the film's placing, and DFT relaxed the lowest that it found, with the ceramic's lower half held and the film's outer layers rigid. There is no dipole correction. Each material's crystal and surface energy, and an insulator's band edges, were calculated once beforehand, and aren't among this design's timed runs.", "check_against_measurements": {"summary": "The work of adhesion was compared with published wetting, mostly read at second hand (Harding 1970, Ogino 1973, Li 1992, Gladkikh 2015, and others). Nearly all is of liquid drops, whose works were divided by 0.78, the median ratio of the liquids' measured tensions to the calculated surface energies. On 46 pairs, changes were 0.73 J/m² off, against 0.84 for predicting none, but changes of substrate alone were no better than predicting none, and Fe, Co and Ni on silica came out about 1 J/m² too low. So the least change is supported only for a change of metal. A single contact angle, fitted to all pairs, does better, at 0.60. Pairs that reacted in the laboratory were left out, though some are allowed here, such as Ti on MgO. The angle was not scored, and the height and the barrier are unchecked. Three pairs that were found later, on Y₂O₃ and BaTiO₃, were missed by 0.4 to 0.6 J/m², and leave those figures nearly as they are. Only 16 of the listed crystals were compared, so the rest are unchecked, as are films of Sb, Bi and compounds.", "properties": {"work of adhesion": {"bar": "missed, with an error in a change of 0.73 J/m² where at most 0.45 was allowed, and 73% of signs right where 80% were needed", "least_change_taken_as_resolved": "0.8 J/m²"}}, "failed": {"a work of adhesion's change between two substrates": "an error in a change of 0.68 J/m², against a bar of 0.45 and 0.60 for predicting no change"}}, "work_of_adhesion_J_per_m2": 0.47, "work_to_part_J_per_m2": 0.47, "work_to_part_before_sides_relax_J_per_m2": 0.55, "work_to_part_by_PET_MAD_J_per_m2": 0.23, "given_back_as_sides_relax_J_per_m2": {"film": 0.02, "ceramic": 0.06}, "contact_angle_degrees": 149, "metal_surface_energy_J_per_m2": 3.24, "ceramic_surface_energy_mean_of_both_faces_J_per_m2": 0.21, "first_layer_above_highest_ceramic_atom_angstrom": 2.67, "first_layer_to_nearest_ceramic_atom": {"Ru–K": {"least_angstrom": 3.27, "mean_angstrom": 3.72, "film_atoms": 15, "film_atoms_near_the_least": 6, "near_means_within_angstrom": 0.35}, "Ru–Cl": {"least_angstrom": 2.63, "mean_angstrom": 3.56, "film_atoms": 15, "film_atoms_near_the_least": 2, "near_means_within_angstrom": 0.35}}, "in_the_top_angstrom_of_a_cell_of_the_bare_face": "1 Cl and 1 K", "area_angstrom2": 97.2, "film_principal_strains": [0.0344, -0.0046], "angle_as_laid_between_film_shortest_in_plane_bond_and_face_shortest_repeat_degrees": 12.5, "k_mesh": [3, 3, 1], "electron_barrier_with_HSE06_edges_eV": 2.75, "ceramic_HSE06_gap_on_its_mesh_eV": 6.6, "barrier_range_over_the_middle_atoms_eV": 0.48, "barrier_definition": "The bulk's HSE06 conduction edge, lined up on the electrostatic potential at the slab's middle atoms, less the slab's r²SCAN+rVV10 Fermi level. The range is the span of those atoms' line-ups. That span is between single sites of a thin, relaxed slab, and isn't the mean's error. In 173 test designs the innermost atoms alone moved the mean by at most about 0.25 eV.", "bulk_HSE06_and_r2SCAN_edges_seconds_on_16_CPUs": 6, "structure_relaxed_by_PET_MAD": {"cell_angstrom": [[4.409, 8.818, 0.0], [-8.818, 4.409, 0.0], [0.0, 0.0, 26.899]], "elements": ["K", "K", "K", "K", "K", "Cl", "Cl", "Cl", "Cl", "Cl", "K", "K", "K", "K", "K", "Cl", "Cl", "Cl", "Cl", "Cl", "K", "K", "K", "K", "K", "Cl", "Cl", "Cl", "Cl", "Cl", "Ru", "Ru", "Ru", "Ru", "Ru", "Ru", "Ru", "Ru", "Ru", "Ru", "Ru", "Ru", "Ru", "Ru", "Ru", "Ru", "Ru", "Ru", "Ru", "Ru", "Ru", "Ru", "Ru", "Ru", "Ru", "Ru", "Ru", "Ru", "Ru", "Ru", "Ru", "Ru", "Ru", "Ru", "Ru", "Ru", "Ru", "Ru", "Ru", "Ru", "Ru", "Ru", "Ru", "Ru", "Ru", "Ru", "Ru", "Ru", "Ru", "Ru", "Ru", "Ru", "Ru", "Ru", "Ru", "Ru", "Ru", "Ru", "Ru", "Ru"], "positions_angstrom": [[-2.203, 6.613, 5.518], [-2.203, 11.022, 5.518], [-6.612, 6.613, 5.518], [2.206, 6.613, 5.518], [-2.203, 2.204, 5.518], [-4.409, 4.409, 5.5], [-4.409, 8.818, 5.5], [-8.818, 4.409, 5.5], [0.0, 4.409, 5.5], [0.0, 8.818, 5.5], [-4.409, 4.409, 8.635], [-4.409, 8.818, 8.635], [0.0, 0.0, 8.635], [0.0, 4.409, 8.635], [0.0, 8.818, 8.635], [-2.204, 6.613, 8.635], [-2.204, 11.022, 8.635], [-6.613, 6.613, 8.635], [2.204, 6.613, 8.635], [-2.204, 2.204, 8.635], [-2.103, 6.603, 11.871], [-2.187, 11.036, 11.884], [-6.697, 6.625, 11.872], [2.177, 6.668, 11.825], [-2.149, 2.162, 11.826], [-4.464, 4.434, 12.389], [-4.311, 8.828, 12.405], [0.031, -0.028, 11.664], [0.015, 4.416, 11.646], [-0.014, 8.863, 11.663], [-2.161, 11.08, 15.102], [-3.053, 13.718, 15.072], [-5.68, 14.302, 15.085], [-8.324, 14.872, 15.078], [-1.293, 15.776, 15.1], [-3.925, 16.359, 15.08], [-6.536, 16.964, 15.086], [-0.378, 13.134, 14.98], [0.484, 17.826, 14.978], [-2.18, 18.432, 15.087], [-4.795, 19.011, 15.081], [1.392, 15.186, 15.1], [-0.398, 20.495, 15.079], [-3.035, 21.079, 15.089], [-5.656, 21.659, 15.072], [-0.659, 11.59, 17.108], [-1.539, 14.197, 17.097], [-4.188, 14.807, 17.128], [-6.838, 15.389, 17.124], [0.217, 16.297, 17.116], [-2.432, 16.865, 17.135], [-5.076, 17.45, 17.137], [-7.734, 18.029, 17.113], [1.967, 18.318, 17.102], [-0.651, 18.908, 17.099], [-3.308, 19.505, 17.132], [-5.952, 20.098, 17.125], [-3.315, 12.164, 17.137], [-5.958, 12.746, 17.136], [-4.196, 22.157, 17.139], [-2.149, 11.077, 19.272], [-3.031, 13.723, 19.272], [-5.676, 14.31, 19.272], [-8.322, 14.898, 19.272], [-1.267, 15.78, 19.272], [-3.913, 16.368, 19.272], [-6.558, 16.956, 19.272], [-0.386, 13.135, 19.272], [0.496, 17.838, 19.272], [-2.149, 18.426, 19.272], [-4.794, 19.013, 19.272], [1.378, 15.192, 19.272], [-0.386, 20.483, 19.272], [-3.031, 21.071, 19.272], [-5.676, 21.659, 19.272], [-0.68, 11.567, 21.399], [-1.561, 14.213, 21.399], [-4.207, 14.8, 21.399], [-6.852, 15.388, 21.399], [0.202, 16.27, 21.399], [-2.443, 16.858, 21.399], [-5.088, 17.446, 21.399], [-7.734, 18.034, 21.399], [1.966, 18.328, 21.399], [-0.68, 18.916, 21.399], [-3.325, 19.503, 21.399], [-5.97, 20.091, 21.399], [-3.325, 12.155, 21.399], [-5.97, 12.743, 21.399], [-4.207, 22.149, 21.399]]}, "structure_relaxed_by_DFT": {"cell_angstrom": [[4.409, 8.818, 0.0], [-8.818, 4.409, 0.0], [0.0, 0.0, 26.899]], "elements": ["K", "K", "K", "K", "K", "Cl", "Cl", "Cl", "Cl", "Cl", "K", "K", "K", "K", "K", "Cl", "Cl", "Cl", "Cl", "Cl", "K", "K", "K", "K", "K", "Cl", "Cl", "Cl", "Cl", "Cl", "Ru", "Ru", "Ru", "Ru", "Ru", "Ru", "Ru", "Ru", "Ru", "Ru", "Ru", "Ru", "Ru", "Ru", "Ru", "Ru", "Ru", "Ru", "Ru", "Ru", "Ru", "Ru", "Ru", "Ru", "Ru", "Ru", "Ru", "Ru", "Ru", "Ru", "Ru", "Ru", "Ru", "Ru", "Ru", "Ru", "Ru", "Ru", "Ru", "Ru", "Ru", "Ru", "Ru", "Ru", "Ru", "Ru", "Ru", "Ru", "Ru", "Ru", "Ru", "Ru", "Ru", "Ru", "Ru", "Ru", "Ru", "Ru", "Ru", "Ru"], "positions_angstrom": [[-2.203, 6.613, 5.518], [-2.203, 11.022, 5.518], [-6.612, 6.613, 5.518], [2.206, 6.613, 5.518], [-2.203, 2.204, 5.518], [-4.409, 4.409, 5.5], [-4.409, 8.818, 5.5], [-8.818, 4.409, 5.5], [0.0, 4.409, 5.5], [0.0, 8.818, 5.5], [-4.409, 4.409, 8.635], [-4.409, 8.818, 8.635], [0.0, 0.0, 8.635], [0.0, 4.409, 8.635], [0.0, 8.818, 8.635], [-2.204, 6.613, 8.635], [-2.204, 11.022, 8.635], [-6.613, 6.613, 8.635], [2.204, 6.613, 8.635], [-2.204, 2.204, 8.635], [-2.127, 6.617, 11.795], [-2.198, 11.031, 11.837], [-6.689, 6.62, 11.796], [2.158, 6.663, 11.783], [-2.155, 2.165, 11.785], [-4.455, 4.438, 12.393], [-4.356, 8.818, 12.406], [0.035, -0.045, 11.696], [0.003, 4.413, 11.681], [-0.036, 8.87, 11.693], [-2.157, 11.076, 15.104], [-3.057, 13.727, 15.068], [-5.684, 14.303, 15.084], [-8.326, 14.872, 15.082], [-1.285, 15.776, 15.1], [-3.919, 16.365, 15.072], [-6.541, 16.957, 15.091], [-0.381, 13.124, 15.001], [0.484, 17.831, 15.0], [-2.173, 18.438, 15.092], [-4.799, 19.005, 15.072], [1.39, 15.18, 15.101], [-0.393, 20.497, 15.076], [-3.034, 21.073, 15.086], [-5.659, 21.653, 15.07], [-0.666, 11.575, 17.102], [-1.548, 14.21, 17.081], [-4.191, 14.804, 17.103], [-6.838, 15.389, 17.109], [0.221, 16.277, 17.12], [-2.426, 16.859, 17.115], [-5.076, 17.445, 17.111], [-7.726, 18.034, 17.107], [1.975, 18.329, 17.092], [-0.66, 18.921, 17.093], [-3.311, 19.503, 17.106], [-5.955, 20.093, 17.101], [-3.308, 12.16, 17.124], [-5.954, 12.741, 17.112], [-4.194, 22.151, 17.111], [-2.154, 11.074, 19.212], [-3.036, 13.719, 19.212], [-5.681, 14.307, 19.212], [-8.326, 14.895, 19.212], [-1.272, 15.777, 19.212], [-3.917, 16.364, 19.212], [-6.563, 16.952, 19.212], [-0.39, 13.131, 19.212], [0.492, 17.834, 19.212], [-2.154, 18.422, 19.212], [-4.799, 19.01, 19.212], [1.373, 15.189, 19.212], [-0.39, 20.479, 19.212], [-3.036, 21.067, 19.212], [-5.681, 21.655, 19.212], [-0.684, 11.564, 21.34], [-1.566, 14.209, 21.34], [-4.211, 14.797, 21.34], [-6.857, 15.385, 21.34], [0.198, 16.266, 21.34], [-2.448, 16.854, 21.34], [-5.093, 17.442, 21.34], [-7.738, 18.03, 21.34], [1.961, 18.324, 21.34], [-0.684, 18.912, 21.34], [-3.33, 19.5, 21.34], [-5.975, 20.088, 21.34], [-3.33, 12.152, 21.34], [-5.975, 12.739, 21.34], [-4.211, 22.145, 21.34]]}, "notes_on_the_results": {"warnings": ["The ceramic's top, from which the height is taken, is at its highest Cl, and 0.63 Å above the bare face's. Of the atoms in its outer 1 Å, 2 of 5 Cl have risen by 0.62 to 0.63 Å. The rest have kept their heights within 0.1 Å.", "The ceramic itself would cleave for less than the work of adhesion, at 0.41 J/m²."]}, "run_times": ["search of a film's placings with PET-MAD (90 atoms): 83 s on 16 vCPUs (AMD EPYC).", "r²SCAN+rVV10 relaxation of a slab, 5 runs (30 to 90 atoms): 45 to 131 s each on 16 vCPUs (AMD EPYC, Intel Xeon).", "r²SCAN+rVV10 levels of a slab (90 atoms): 102 s on 16 vCPUs (Intel Xeon)."]}